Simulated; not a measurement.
{"formula": "NaBa3Sm3Si6O20", "space_group": "Ama2", "property": "spontaneous polarisation and its reversal", "method": {"name": "r²SCAN, by the Berry phase along a path from a relaxed non-polar structure, at 0 K", "program": "Our DFT code, with our own scripts for that structure, the path, the branch and the barrier", "known_error": "No measurement tests this route's polarisation, but those of 22 ferroelectric phases were typically 28% from the measured ones in our tests."}, "notes": ["The polarisation by this route is the change from the reference, a non-polar structure halfway to the reversed crystal, on the one branch that the Berry phase follows over 8 points of a path from there to the crystal, which are interpolated and not relaxed. It is the charge that this route carries, and one that moves other atoms, or turns whole molecules, can give another size or the opposite sign.", "The reference was relaxed with its symmetry held, and is given with its own axes, origin and order of sites.", "The reference is the top of the path. Another route could be easier.", "The ideal field comes from the path's steepest slope of the energy against the polarisation, with the whole crystal turning over at once. Real crystals switch at far lower fields, by moving the walls between domains, if they don't break down first.", "References were sought only in the crystal's primitive cell. An antipolar order that needs a larger cell wasn't tried, and could lie far lower, even below the crystal.", "The tests that give the known error had no compound of Sm.", "The remaining notes are on the crystal's structure and ground state.", "Sm is calculated as trivalent, with its 4f electrons held in the core, so their moment and levels are left out. Its PAW file is pslibrary's, regenerated with an added f projector that was set by agreement with VASP.", "Sm's empty 4f level may really lie below the conduction band, and narrow the gap.", "The gap in r²SCAN is usually too narrow, unless a real 4f level lies inside it."], "caution": "Some of these results are doubtful; see the notes after them.", "structure": {"cell": {"a": 14.8, "b": 24.03, "c": 5.562}, "sites": [["Na", "4b", 0.25, 0.1117, -0.0003], ["Ba", "4b", 0.25, 0.4175, 0.0736], ["Ba", "8c", 0.1135, 0.2565, 0.0738], ["Sm", "4a", 0, 0, 0.6516], ["Sm", "8c", 0.0313, 0.3895, 0.6474], ["Si", "4b", 0.25, 0.1888, 0.5505], ["Si", "4b", 0.25, 0.319, 0.6058], ["Si", "8c", 0.0573, 0.1513, 0.608], ["Si", "8c", 0.1404, 0.4994, 0.5842], ["O", "4b", 0.25, 0.0144, 0.0871], ["O", "4b", 0.25, 0.1894, 0.2657], ["O", "4b", 0.25, 0.2507, 0.6795], ["O", "4b", 0.25, 0.3226, 0.3175], ["O", "8c", 0.0022, 0.1729, 0.8411], ["O", "8c", 0.0324, 0.1894, 0.3762], ["O", "8c", 0.0328, 0.0892, 0.5209], ["O", "8c", 0.0852, 0.0535, -0.0033], ["O", "8c", 0.1093, 0.4735, 0.8402], ["O", "8c", 0.1183, 0.4511, 0.3845], ["O", "8c", 0.1624, 0.344, 0.7451], ["O", "8c", 0.1653, 0.1568, 0.6798]], "relaxed_in": "r²SCAN", "starting_structure": "a calculated one from the Materials Project"}, "values": {"spontaneous_polarisation_μC_per_cm2": null, "switching_barrier_upper_bound_meV_per_atom": 164, "polar_well_depth_upper_bound_meV_per_atom": 164, "ideal_switching_field_upper_bound_MV_per_cm": 853, "polarisation_by_this_route_μC_per_cm2": 4.7, "its_components_along_the_axes_μC_per_cm2": {"c": -4.8}, "quanta_between_branches_μC_per_cm2": {"c": 9.0}, "shifts_along_the_polarisation_Å": {"Na": 0.59, "Ba1": 0.18, "Ba2": 0.18, "Sm1": -0.25, "Sm2": -0.23, "Si1": 0.31, "Si2": 0.0, "Si3": -0.01, "Si4": 0.12, "O1": 0.1, "O2": -0.89, "O3": -0.41, "O4": 0.33, "O5": 0.03, "O6": -0.06, "O7": 0.47, "O8": 0.61, "O9": -0.03, "O10": -0.04, "O11": -0.13, "O12": -0.41}, "reference_band_gap_eV": 3.34, "reference_energy_above_the_crystal_meV_per_atom": 164, "reference_structure": {"space_group": "C2/m", "cell": {"a": 24.472, "b": 5.58, "c": 14.925, "beta": 90.48}, "sites": [["Na", "4i", 0.388, 0, 0.2339], ["Ba", "4i", 0.0748, 0, 0.2391], ["Ba", "4i", 0.2398, 0, 0.1085], ["Ba", "4i", 0.2526, 0, 0.3924], ["Sm", "2a", 0, 0, 0], ["Sm", "2c", 0, 0, 0.5], ["Sm", "4i", 0.3852, 0, 0.9639], ["Sm", "4i", 0.3911, 0, 0.5363], ["Si", "4i", 0.1508, 0, 0.9391], ["Si", "4i", 0.1549, 0, 0.5479], ["Si", "4i", 0.1971, 0, 0.754], ["Si", "4i", 0.3295, 0, 0.7758], ["Si", "4i", 0.4953, 0, 0.1382], ["Si", "4i", 0.4966, 0, 0.3592], ["O", "4i", 0.0903, 0, 0.5391], ["O", "4i", 0.0899, 0, 0.9742], ["O", "4i", 0.1497, 0, 0.8246], ["O", "4i", 0.1808, 0, 0.6524], ["O", "4i", 0.2591, 0, 0.7828], ["O", "4i", 0.2982, 0, 0.2505], ["O", "4i", 0.3465, 0, 0.6729], ["O", "4i", 0.4351, 0, 0.0957], ["O", "4i", 0.4374, 0, 0.4035], ["O", "4i", 0.4894, 0, 0.2491], ["O", "8j", 0.032, 0.2713, 0.1091], ["O", "8j", 0.0341, 0.2707, 0.3903], ["O", "8j", 0.1516, 0.27, 0.1671], ["O", "8j", 0.1802, 0.2397, 0.5041], ["O", "8j", 0.1814, 0.2416, 0.9709]]}}, "ground_state": {"method": "r²SCAN", "program": "our DFT code", "energy_above_hull_meV_per_atom": 0, "magnetic_order_without_4f_moments": "none"}, "notes_on_the_results": {"notes": ["The polarisation is given as this route's and not as the crystal's, since the route breaks covalent bonds of O and Si, and so doesn't show that a field could reverse the crystal.", "The shifts of the crystal's sites run from the reference to the crystal, and are measured from the mean of the O atoms. The largest shift in any direction is 1.41 Å, of O.", "The path has a gap at every point that was calculated."]}, "run_times": {"this_property": ["Our DFT code, r²SCAN relaxation (66 atoms, 10 k-points, 11 steps): 32 s on 16 vCPUs (AMD EPYC).", "Our DFT code, r²SCAN single point (66 atoms, 40 k-points): 22 s on 16 vCPUs (AMD EPYC).", "Our DFT code, r²SCAN single point with band energies, 2 runs (66 atoms, 10 k-points): 19 s (bands at 20 k-points) and 85 s (bands at 36 k-points) on 16 vCPUs.", "Our DFT code, r²SCAN single point with Berry-phase polarisation, 8 runs (66 atoms, 50 k-points): 58 s to 2.3 min each on 16 vCPUs (Intel Xeon), summing to 12 min.", "Together these used 4.0 vCPU-hours."]}}